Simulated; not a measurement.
{"formula": "BiWSbO6", "space_group": "C2", "property": "infrared spectrum", "method": {"name": "r²SCAN, from the harmonic vibrations at Γ and the Born charges", "program": "dft", "known_error": "In our tests of r²SCAN on 200 measured infrared and Raman lines of 41 crystals, half of the frequencies were within 1.6% and nine in ten within 7%, soft ones worst, but no intensity was compared with a measurement."}, "notes": ["By symmetry, the optical modes are 25A + 26B, seen in both Raman and infrared spectra.", "Only a few kinds of bond are examined in naming a mode's motion, so it may also stretch others.", "The lines are at their harmonic, transverse frequencies. Stability away from Γ wasn't calculated. Intensities are areas, averaged over directions and for a mole of the formula as it's written. A relative one has the largest as 100. Brackets give the direction of the field that is absorbed. Only the main shares of the kinetic energy are given.", "r²SCAN can greatly overstate the polar distortion of a salt of Pb or Bi, and the frequencies and the static permittivity may then be well off.", "The values leave out spin–orbit coupling.", "The remaining notes are on the crystal's structure and ground state.", "With spin–orbit coupling a gap in r²SCAN is usually too narrow, so it needn't be nearer the real one than the gap without."], "caution": "Some of these results are doubtful; see the notes after them.", "values": {"infrared_active_lines": 51, "strongest_line_cm-1": 701, "its_intensity_km_per_mol": 1913, "total_intensity_km_per_mol": 11942, "highest_polar_longitudinal_frequency_cm-1": 1005, "lines": [{"frequency_cm-1": 24, "symmetry": "B (⊥ b)", "relative_intensity": 0, "raman_active": true, "kinetic_energy": "O 93%"}, {"frequency_cm-1": 38, "symmetry": "A (∥ b)", "relative_intensity": 0, "raman_active": true, "kinetic_energy": "Bi 41%, O 40%, Sb 18%"}, {"frequency_cm-1": 61, "symmetry": "B (⊥ b)", "relative_intensity": 3, "raman_active": true, "kinetic_energy": "W 45%, Bi 28%, O 17%"}, {"frequency_cm-1": 75, "symmetry": "A (∥ b)", "relative_intensity": 0, "raman_active": true, "kinetic_energy": "Bi 55%, Sb 25%"}, {"frequency_cm-1": 86, "symmetry": "B (⊥ b)", "relative_intensity": 11, "raman_active": true, "kinetic_energy": "Bi 68%"}, {"frequency_cm-1": 99, "symmetry": "B (⊥ b)", "relative_intensity": 0, "raman_active": true, "kinetic_energy": "Sb 40%, Bi 38%"}, {"frequency_cm-1": 101, "symmetry": "A (∥ b)", "relative_intensity": 0, "raman_active": true, "kinetic_energy": "Bi 59%, W 17%, O 15%"}, {"frequency_cm-1": 105, "symmetry": "A (∥ b)", "relative_intensity": 0, "raman_active": true, "kinetic_energy": "Bi 50%, O 45%"}, {"frequency_cm-1": 109, "symmetry": "B (⊥ b)", "relative_intensity": 4, "raman_active": true, "kinetic_energy": "Sb 45%, Bi 20%, W 20%"}, {"frequency_cm-1": 118, "symmetry": "A (∥ b)", "relative_intensity": 0, "raman_active": true, "kinetic_energy": "Sb 55%, O 26%"}, {"frequency_cm-1": 130, "symmetry": "A (∥ b)", "relative_intensity": 0, "raman_active": true, "kinetic_energy": "Sb 57%, O 28%"}, {"frequency_cm-1": 142, "symmetry": "B (⊥ b)", "relative_intensity": 0, "raman_active": true, "kinetic_energy": "Sb 48%, O 31%, Bi 20%"}, {"frequency_cm-1": 161, "symmetry": "B (⊥ b)", "relative_intensity": 0, "raman_active": true, "kinetic_energy": "O 31%, Sb 29%, W 28%"}, {"frequency_cm-1": 162, "symmetry": "A (∥ b)", "relative_intensity": 0, "raman_active": true, "kinetic_energy": "O 49%, Sb 42%"}, {"frequency_cm-1": 167, "symmetry": "B (⊥ b)", "relative_intensity": 0, "raman_active": true, "kinetic_energy": "O 47%, Sb 26%, Bi 17%"}, {"frequency_cm-1": 176, "symmetry": "A (∥ b)", "relative_intensity": 3, "raman_active": true, "kinetic_energy": "Sb 38%, O 32%, Bi 28%"}, {"frequency_cm-1": 176, "symmetry": "B (⊥ b)", "relative_intensity": 0, "raman_active": true, "kinetic_energy": "W 69%, O 30%"}, {"frequency_cm-1": 202, "symmetry": "B (⊥ b)", "relative_intensity": 0, "raman_active": true, "kinetic_energy": "O 41%, W 40%, Sb 16%"}, {"frequency_cm-1": 207, "symmetry": "B (⊥ b)", "relative_intensity": 19, "raman_active": true, "kinetic_energy": "O 79%"}, {"frequency_cm-1": 210, "symmetry": "A (∥ b)", "relative_intensity": 0, "raman_active": true, "kinetic_energy": "W 84%"}, {"frequency_cm-1": 220, "symmetry": "B (⊥ b)", "relative_intensity": 6, "raman_active": true, "kinetic_energy": "O 97%"}, {"frequency_cm-1": 255, "symmetry": "B (⊥ b)", "relative_intensity": 2, "raman_active": true, "kinetic_energy": "O 90%"}, {"frequency_cm-1": 284, "symmetry": "A (∥ b)", "relative_intensity": 0, "raman_active": true, "kinetic_energy": "O 99%"}, {"frequency_cm-1": 295, "symmetry": "B (⊥ b)", "relative_intensity": 35, "raman_active": true, "kinetic_energy": "O 81%, W 19%"}, {"frequency_cm-1": 303, "symmetry": "A (∥ b)", "relative_intensity": 8, "raman_active": true, "kinetic_energy": "O 93%"}, {"frequency_cm-1": 307, "symmetry": "A (∥ b)", "relative_intensity": 0, "raman_active": true, "kinetic_energy": "O 91%"}, {"frequency_cm-1": 312, "symmetry": "B (⊥ b)", "relative_intensity": 65, "raman_active": true, "kinetic_energy": "O 88%"}, {"frequency_cm-1": 315, "symmetry": "A (∥ b)", "relative_intensity": 2, "raman_active": true, "kinetic_energy": "O 99%"}, {"frequency_cm-1": 319, "symmetry": "A (∥ b)", "relative_intensity": 66, "raman_active": true, "kinetic_energy": "O 80%"}, {"frequency_cm-1": 328, "symmetry": "B (⊥ b)", "relative_intensity": 15, "raman_active": true, "kinetic_energy": "O 81%"}, {"frequency_cm-1": 371, "symmetry": "A (∥ b)", "relative_intensity": 4, "raman_active": true, "kinetic_energy": "O 94%"}, {"frequency_cm-1": 388, "symmetry": "B (⊥ b)", "relative_intensity": 0, "raman_active": true, "kinetic_energy": "O 95%"}, {"frequency_cm-1": 400, "symmetry": "B (⊥ b)", "relative_intensity": 4, "raman_active": true, "kinetic_energy": "O 82%, W 16%"}, {"frequency_cm-1": 402, "symmetry": "A (∥ b)", "relative_intensity": 10, "raman_active": true, "kinetic_energy": "O 95%"}, {"frequency_cm-1": 405, "symmetry": "A (∥ b)", "relative_intensity": 0, "raman_active": true, "kinetic_energy": "O 100%"}, {"frequency_cm-1": 417, "symmetry": "A (∥ b)", "relative_intensity": 4, "raman_active": true, "kinetic_energy": "O 98%"}, {"frequency_cm-1": 426, "symmetry": "A (∥ b)", "relative_intensity": 1, "raman_active": true, "kinetic_energy": "O 99%"}, {"frequency_cm-1": 427, "symmetry": "B (⊥ b)", "relative_intensity": 3, "raman_active": true, "kinetic_energy": "O 96%"}, {"frequency_cm-1": 502, "symmetry": "A (∥ b)", "relative_intensity": 0, "raman_active": true, "kinetic_energy": "O 95%"}, {"frequency_cm-1": 511, "symmetry": "B (⊥ b)", "relative_intensity": 21, "raman_active": true, "kinetic_energy": "O 95%"}, {"frequency_cm-1": 528, "symmetry": "B (⊥ b)", "relative_intensity": 42, "raman_active": true, "kinetic_energy": "O 96%"}, {"frequency_cm-1": 569, "symmetry": "B (⊥ b)", "relative_intensity": 79, "raman_active": true, "kinetic_energy": "O 94%"}, {"frequency_cm-1": 616, "symmetry": "B (⊥ b)", "relative_intensity": 22, "raman_active": true, "kinetic_energy": "O 90%", "motion": "stretches W–O"}, {"frequency_cm-1": 626, "symmetry": "A (∥ b)", "relative_intensity": 0, "raman_active": true, "kinetic_energy": "O 94%"}, {"frequency_cm-1": 701, "symmetry": "B (⊥ b)", "relative_intensity": 100, "raman_active": true, "kinetic_energy": "O 96%", "motion": "stretches W–O"}, {"frequency_cm-1": 721, "symmetry": "B (⊥ b)", "relative_intensity": 11, "raman_active": true, "kinetic_energy": "O 93%"}, {"frequency_cm-1": 722, "symmetry": "A (∥ b)", "relative_intensity": 0, "raman_active": true, "kinetic_energy": "O 96%", "motion": "stretches W–O"}, {"frequency_cm-1": 756, "symmetry": "A (∥ b)", "relative_intensity": 72, "raman_active": true, "kinetic_energy": "O 96%", "motion": "stretches W–O"}, {"frequency_cm-1": 826, "symmetry": "A (∥ b)", "relative_intensity": 6, "raman_active": true, "kinetic_energy": "O 99%", "motion": "stretches W–O"}, {"frequency_cm-1": 838, "symmetry": "B (⊥ b)", "relative_intensity": 1, "raman_active": true, "kinetic_energy": "O 91%", "motion": "stretches W–O"}, {"frequency_cm-1": 1005, "symmetry": "A (∥ b)", "relative_intensity": 0, "raman_active": true, "kinetic_energy": "O 98%", "motion": "stretches W–O"}]}, "structure": {"cell": {"a": 16.363, "b": 5.648, "c": 5.505, "beta": 90.09}, "sites": [["Bi", "4c", 0.1756, 0, 0.0138], ["W", "2a", 0, 0.5661, 0], ["W", "2b", 0, 0.07, 0.5], ["Sb", "4c", 0.1727, 0.4658, 0.4877], ["O", "4c", 0.0089, 0.3619, 0.7523], ["O", "4c", 0.0082, 0.8689, 0.7466], ["O", "4c", 0.1128, 0.1397, 0.4663], ["O", "4c", 0.1099, 0.6403, 0.0331], ["O", "4c", 0.2447, 0.3163, 0.239], ["O", "4c", 0.2563, 0.8139, 0.2592]], "relaxed_in": "r²SCAN", "starting_structure": "a calculated one from the Materials Project"}, "ground_state": {"method": "r²SCAN", "program": "dft", "energy_above_hull_meV_per_atom": 13, "magnetic_order": "none"}, "notes_on_the_results": {"notes": ["The Born charges, as means over directions and each element's atoms, are 4.53 for Bi, 7.29 for W, 4.05 for Sb and −2.65 for O. A line's dipole needn't follow from the mean Born charges, since their principal values run from −5.56 to −1.03 for O.", "The lowest vibration at Γ, at 24 cm⁻¹, is too near zero to tell whether the crystal would distort.", "The remaining notes are on the crystal's structure and ground state.", "Without spin–orbit coupling, a wide gap in r²SCAN of an oxide of Bi is typically within about 10% of the measured edge of absorption."]}, "run_times": {"this_property": ["r²SCAN DFPT Γ-point phonons, permittivity and Born charges with their ground state (18 atoms, 60 k-points, further k-points of its own for the field's response): 4.1 min on 4 vCPUs (AMD EPYC 9R45)."]}}